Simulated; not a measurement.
{"formula": "HoMoO4Cl", "space_group": "C2/m", "property": "band gap under pressure", "method": {"name": "r²SCAN, from cells of slightly less and more volume with the shape and atoms relaxed, at 0 K", "program": "our DFT code", "known_error": "In our tests of r²SCAN on nine mostly stiff crystals without moments, the gap's dE/d ln V was on average 1.0 eV from the measured one and its dE/dP 7 meV per GPa, though a soft crystal's error per GPa can be many times that; none of those tests used our PAW files with 4f in the core."}, "notes": ["With 4f held in the core, the band edges are those of the other electrons, and the real crystal may have a 4f level between them.", "The remaining notes are on the crystal's structure and ground state.", "Ho is calculated as trivalent, with its 4f electrons held in the core, so their moment and levels are left out. Its PAW file is pslibrary's, regenerated with an added f projector that was set by agreement with VASP.", "The gap in r²SCAN is usually too narrow, but the 4f levels that are left out, above all Pr's and Tb's, can really lie inside a wide gap, and make the real one narrower still."], "caution": "Some of these results are doubtful; see the notes after them.", "values": {"gap_slope_with_pressure_meV_per_GPa": null, "gap_slope_with_log_volume_eV": null, "least_direct_gap_slope_with_log_volume_eV": -0.91, "hydrostatic_bulk_modulus_GPa": 81.5}, "structure": {"cell": {"a": 10.189, "b": 7.191, "c": 6.801, "beta": 107.34}, "sites": [["Ho", "4i", 0.2229, 0, 0.1104], ["Mo", "4i", 0.3625, 0, 0.7314], ["O", "4i", 0.2955, 0, 0.4644], ["O", "4i", 0.4576, 0, 0.1996], ["O", "8j", 0.2003, 0.3098, 0.1533], ["Cl", "4i", 0.0091, 0, 0.764]], "relaxed_in": "r²SCAN", "starting_structure": "a calculated one from the Materials Project"}, "ground_state": {"method": "r²SCAN", "program": "our DFT code", "energy_above_hull_meV_per_atom": 0, "band_gap_eV": 2.93, "magnetic_order_without_4f_moments": "none"}, "notes_on_the_results": {"notes": ["With 2% less and more volume (steps of 0.02 in ln V), and the shape and atoms relaxed, the pressure changes by +1.70 and −1.56 GPa, which is a bulk modulus of 81.5 GPa. Each 1% of volume changes a by 0.23%, b by 0.35% and c by 0.40%, and the angles too.", "The r²SCAN gap changes by +8 meV when squeezed and by 0 meV when stretched. Those make no single slope. The squeezed side alone gives a dE/d ln V of −0.42 eV and the stretched side −0.01, and neither counts as a result.", "The least direct gap changes by +22 meV when squeezed and by −15 meV when stretched, so its dE/d ln V is −0.91 eV and its dE/dP is 11.2 meV per GPa.", "A slope of under 1 eV in the volume is within the method's error, so even its sign is unsure."]}, "run_times": {"this_property": ["Our DFT code, r²SCAN relaxation in a fixed cell, 7 runs (14 atoms, 180 k-points): from 10 s (1 step) to 38 s (5 steps) on 16 vCPUs (AMD EPYC), summing to 2.6 min.", "Our DFT code, r²SCAN single point with band energies, 3 runs (14 atoms, 48 k-points, bands at 56 k-points): 8 to 10 s each on 16 vCPUs (AMD EPYC), summing to 27 s.", "Together these used 49 vCPU-minutes."]}}